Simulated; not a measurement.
{"material": "amorphous Dy₀.₈Be₀.₂O₁.₄ on 4H-SiC", "family": "amorphous insulators on GaN and silicon carbide", "design": {"channel": "4H-SiC", "host": "Dy", "guest": "Be", "share": 0.2, "nitrogen": 0}, "what": "one cell of amorphous Dy₀.₈Be₀.₂O₁.₄", "formula": "Be9Dy36O63", "method": "Quenched from the melt with the learned potential PET-MAD, which also gave the vibrations, and relaxed with its cell in r²SCAN (our DFT code). The gap with vibrations is from one snapshot, so its difference from the gap at rest is noisy. A gap is at Γ. It passes over one filled level for every 20 anions, and up to as many empty ones that are spread over fewer than ten atoms. The optical permittivity is from r²SCAN in VASP.", "check_against_measurements": {"summary": "Barriers for holes were compared with 18 photoemission values from three groups, mostly of simple oxides on GaN. A change of insulator within one group's values was 0.63 eV off, against 1.03 eV for predicting no change, but among the metal oxides alone it was hardly better than predicting no change. Barriers for electrons failed the same check (1.6 eV off, no better than no change), and oxynitrides, the interface's own dipole and the other properties are unchecked.", "properties": {"barrier for holes": {"bar": "missed, with an error in a change of 0.63 eV, where 0.5 was allowed and predicting no change gives 1.03", "least_change_taken_as_resolved": "0.65 eV"}}, "failed": {"barrier for electrons": "an error in a change of 1.63 eV, against a bar of 0.50 and 1.60 for predicting no change"}}, "known_limit": "Against 12 measured cases on GaN and SiC, ten of this method's conduction edges were within about 0.8 eV, as often high as low. MgO's was about 3 eV too low, and that of an oxide of Al and Ti 1.5 eV too high. So a change in the barrier for electrons between insulators was no better than predicting none. Where our DFT code holds a lanthanide's 4f shell in the core, it uses pslibrary's PAW files with an added f projector. That projector was set by agreement with VASP, so a repeat in VASP isn't wholly independent.", "caveats": ["The learned potential treated Dy as Y. DFT has Dy with its 4f shell in the core, so the edges leave out any 4f levels.", "By our own rule, a cell is partly crystallised if its cations' strongest Bragg peak is over half a perfect crystal's. Glassy ones have 0.15 to 0.4 of it, and some lie between.", "The hybrid's gaps of these glasses can miss those of real films by about 2 eV either way. Silica's is 9.9 eV against a measured 8.9 (Afanas'ev and Stesmans, 2000), and MgO's barriers on GaN are 2.3 eV for holes and 0.1 for electrons, against a measured 1.2 and 2.8 (Supardan and colleagues, 2019)."], "quench_ps": 13.8, "partly_crystallised": false, "density_g_cm3": 7.783, "optical_permittivity_zz": 3.754, "gap_ev": {"r2scan": 4.287, "hse06": 5.29, "dielectric_dependent_pbe0": 6.173, "dielectric_dependent_pbe0_with_vibrations": 5.724}, "cations": {"Be": {"anions_around": 3.556, "median_bond_angstrom": 1.614}, "Dy": {"anions_around": 6.5, "median_bond_angstrom": 2.304}}, "largest_force_left_ev_angstrom": 0.042, "structure_from_learned_potential": {"lattice_angstrom": [[11.437, 0.0, 0.0], [0.0, 11.437, 0.0], [0.0, 0.0, 11.437]], "sites_fractional": [["O", 0.0589, 0.3623, 0.0135], ["O", 0.2182, 0.2398, 0.6739], ["Be", 0.7766, 0.0899, 0.1482], ["O", 0.4001, 0.5754, 0.7968], ["O", 0.7115, 0.6273, 0.5201], ["Dy", 0.8798, 0.7077, 0.5869], ["O", 0.8906, 0.6634, 0.176], ["Dy", 0.6267, 0.2267, 0.5973], ["O", 0.2447, 0.5143, 0.5823], ["Dy", 0.589, 0.2437, 0.2131], ["O", 0.9919, 0.1331, 0.3229], ["Dy", 0.122, 0.2456, 0.8565], ["O", 0.7776, 0.729, 0.7572], ["Dy", 0.4747, 0.6855, 0.9449], ["O", 0.7982, 0.13, 0.5156], ["Dy", 0.8357, 0.2679, 0.3825], ["O", 0.5254, 0.83, 0.0725], ["Dy", 0.5927, 0.6338, 0.6859], ["Dy", 0.7386, 0.5144, 0.1089], ["O", 0.1202, 0.5987, 0.1355], ["O", 0.1084, 0.044, 0.8282], ["O", 0.0185, 0.844, 0.5524], ["Dy", 0.3721, 0.6279, 0.4685], ["Dy", 0.5537, 0.3791, 0.9158], ["Dy", 0.6105, 0.4929, 0.4182], ["Dy", 0.9168, 0.1853, 0.6619], ["O", 0.1992, 0.2006, 0.4382], ["O", 0.4818, 0.7706, 0.5695], ["Dy", 0.1411, 0.9349, 0.6715], ["O", 0.9265, 0.2035, 0.8666], ["Dy", 0.2309, 0.6547, 0.7373], ["Dy", 0.2172, 0.9449, 0.9582], ["Dy", 0.3967, 0.1181, 0.7148], ["Be", 0.1599, 0.1809, 0.5657], ["Be", 0.8758, 0.7676, 0.2646], ["O", 0.9019, 0.565, 0.8908], ["O", 0.0097, 0.6043, 0.4402], ["O", 0.9742, 0.8511, 0.3096], ["O", 0.3281, 0.9762, 0.5984], ["Be", 0.7765, 0.6181, 0.8577], ["O", 0.7337, 0.9202, 0.9102], ["O", 0.1261, 0.5923, 0.8859], ["Dy", 0.0108, 0.5202, 0.2681], ["Be", 0.3681, 0.8453, 0.5829], ["O", 0.6833, 0.5197, 0.8163], ["O", 0.5734, 0.7902, 0.8146], ["O", 0.2554, 0.7654, 0.563], ["Be", 0.0176, 0.5434, 0.8074], ["Be", 0.2234, 0.6897, 0.1564], ["O", 0.6572, 0.0344, 0.1278], ["Dy", 0.9768, 0.247, 0.1364], ["O", 0.0643, 0.0841, 0.575], ["O", 0.2726, 0.6832, 0.3014], ["Dy", 0.2161, 0.4741, 0.0104], ["O", 0.3251, 0.3904, 0.1488], ["O", 0.3661, 0.0042, 0.0995], ["O", 0.8759, 0.0054, 0.7172], ["O", 0.0963, 0.3399, 0.2862], ["Dy", 0.3557, 0.0655, 0.4155], ["Dy", 0.4414, 0.5417, 0.1973], ["O", 0.7318, 0.6946, 0.9763], ["Dy", 0.5242, 0.0177, 0.9876], ["O", 0.8665, 0.4128, 0.2305], ["O", 0.2176, 0.9435, 0.3361], ["Dy", 0.9172, 0.9843, 0.4653], ["O", 0.6093, 0.439, 0.2281], ["Dy", 0.3729, 0.3838, 0.6501], ["Dy", 0.071, 0.9768, 0.1926], ["O", 0.0234, 0.6171, 0.6873], ["O", 0.7759, 0.201, 0.2183], ["O", 0.3338, 0.65, 0.0756], ["O", 0.578, 0.0639, 0.6929], ["O", 0.6557, 0.3081, 0.4219], ["Dy", 0.7051, 0.9305, 0.7036], ["O", 0.4064, 0.4637, 0.374], ["Dy", 0.0634, 0.4643, 0.5763], ["Be", 0.7024, 0.7859, 0.8721], ["O", 0.7722, 0.3061, 0.6887], ["Dy", 0.3775, 0.8553, 0.2138], ["O", 0.7508, 0.8117, 0.28], ["Dy", 0.0037, 0.6914, 0.011], ["O", 0.502, 0.506, 0.5757], ["O", 0.5244, 0.6609, 0.3346], ["O", 0.7688, 0.8683, 0.5312], ["O", 0.4047, 0.1911, 0.2675], ["Dy", 0.9185, 0.014, 0.9063], ["O", 0.1955, 0.8254, 0.1272], ["O", 0.5448, 0.5349, 0.0311], ["Dy", 0.8415, 0.38, 0.8489], ["O", 0.4788, 0.9291, 0.3602], ["O", 0.4283, 0.2191, 0.5398], ["O", 0.2383, 0.8278, 0.8096], ["O", 0.1386, 0.122, 0.0737], ["Dy", 0.7112, 0.8483, 0.1007], ["O", 0.2891, 0.323, 0.915], ["O", 0.5173, 0.2189, 0.0326], ["Be", 0.0726, 0.2339, 0.3847], ["O", 0.7291, 0.3629, 0.0007], ["O", 0.9928, 0.303, 0.4959], ["Dy", 0.1326, 0.7795, 0.4059], ["O", 0.0179, 0.8764, 0.9951], ["O", 0.3613, 0.0693, 0.8908], ["O", 0.5046, 0.2938, 0.7521], ["Dy", 0.6178, 0.8072, 0.4192], ["O", 0.8954, 0.0526, 0.1013], ["Dy", 0.2912, 0.3305, 0.3282], ["Dy", 0.3267, 0.1986, 0.0683], ["O", 0.0234, 0.4011, 0.7578]]}, "structure_after_r2scan": {"lattice_angstrom": [[11.21, -0.164, 0.191], [-0.164, 11.419, -0.048], [0.191, -0.048, 11.571]], "sites_fractional": [["O", 0.077, 0.3643, 0.0124], ["O", 0.2227, 0.2427, 0.6614], ["Be", 0.7754, 0.0925, 0.1511], ["O", 0.3938, 0.5688, 0.8368], ["O", 0.7221, 0.6354, 0.5287], ["Dy", 0.888, 0.7085, 0.5945], ["O", 0.8949, 0.6607, 0.1763], ["Dy", 0.6342, 0.2199, 0.6126], ["O", 0.252, 0.5129, 0.5995], ["Dy", 0.6042, 0.2565, 0.1591], ["O", 0.9921, 0.1161, 0.3323], ["Dy", 0.1282, 0.2541, 0.8509], ["O", 0.7825, 0.7273, 0.7614], ["Dy", 0.4997, 0.6841, 0.9592], ["O", 0.7998, 0.1335, 0.5277], ["Dy", 0.8362, 0.2728, 0.3846], ["O", 0.5333, 0.8433, 0.0673], ["Dy", 0.5966, 0.6352, 0.6821], ["Dy", 0.7281, 0.5288, 0.1225], ["O", 0.1266, 0.5854, 0.1391], ["O", 0.1089, 0.0522, 0.8244], ["O", 0.0205, 0.8461, 0.5534], ["Dy", 0.3719, 0.626, 0.4698], ["Dy", 0.5008, 0.3957, 0.8829], ["Dy", 0.6476, 0.5, 0.4129], ["Dy", 0.9214, 0.1911, 0.6648], ["O", 0.2033, 0.2077, 0.4319], ["O", 0.4834, 0.7738, 0.5727], ["Dy", 0.1421, 0.9344, 0.6705], ["O", 0.9322, 0.2045, 0.9139], ["Dy", 0.2427, 0.6512, 0.744], ["Dy", 0.212, 0.9429, 0.9529], ["Dy", 0.3872, 0.1237, 0.7103], ["Be", 0.1619, 0.1808, 0.5582], ["Be", 0.8719, 0.766, 0.2625], ["O", 0.8958, 0.563, 0.8993], ["O", 0.026, 0.6016, 0.4466], ["O", 0.9706, 0.8441, 0.3181], ["O", 0.3273, 0.9769, 0.5922], ["Be", 0.7721, 0.6167, 0.8622], ["O", 0.7331, 0.9243, 0.9037], ["O", 0.1247, 0.591, 0.885], ["Dy", 0.0005, 0.5221, 0.2788], ["Be", 0.3672, 0.8469, 0.5811], ["O", 0.67, 0.5208, 0.8224], ["O", 0.5752, 0.7912, 0.8112], ["O", 0.2543, 0.763, 0.5619], ["Be", 0.0117, 0.5443, 0.8127], ["Be", 0.2246, 0.6842, 0.1643], ["O", 0.6524, 0.058, 0.1074], ["Dy", 0.9805, 0.2342, 0.113], ["O", 0.0675, 0.0825, 0.5737], ["O", 0.2762, 0.6837, 0.3019], ["Dy", 0.2323, 0.4848, 0.0002], ["O", 0.3325, 0.3912, 0.1297], ["O", 0.3629, 0.9978, 0.079], ["O", 0.8775, 0.0104, 0.7199], ["O", 0.0613, 0.331, 0.2813], ["Dy", 0.367, 0.0667, 0.3989], ["Dy", 0.4363, 0.5385, 0.2089], ["O", 0.7203, 0.7012, 0.9769], ["Dy", 0.532, 0.0211, 0.9548], ["O", 0.8216, 0.4589, 0.3051], ["O", 0.2189, 0.9448, 0.327], ["Dy", 0.9195, 0.9858, 0.4714], ["O", 0.5952, 0.4332, 0.2378], ["Dy", 0.3787, 0.3631, 0.5699], ["Dy", 0.0693, 0.9727, 0.201], ["O", 0.022, 0.6112, 0.6928], ["O", 0.7873, 0.2067, 0.2167], ["O", 0.3467, 0.6619, 0.0876], ["O", 0.5708, 0.0646, 0.7388], ["O", 0.6737, 0.3268, 0.4657], ["Dy", 0.7006, 0.9328, 0.705], ["O", 0.3593, 0.4473, 0.3823], ["Dy", 0.0694, 0.4638, 0.5819], ["Be", 0.7057, 0.7889, 0.8694], ["O", 0.7666, 0.2817, 0.7305], ["Dy", 0.3777, 0.8566, 0.1974], ["O", 0.7442, 0.8073, 0.2687], ["Dy", 0.0165, 0.6904, 0.0199], ["O", 0.5035, 0.5165, 0.5619], ["O", 0.5304, 0.6482, 0.3438], ["O", 0.7636, 0.8721, 0.5328], ["O", 0.4025, 0.19, 0.243], ["Dy", 0.9204, 0.0128, 0.9054], ["O", 0.1798, 0.8137, 0.1269], ["O", 0.5469, 0.5261, 0.0429], ["Dy", 0.8367, 0.3717, 0.8758], ["O", 0.4818, 0.922, 0.3475], ["O", 0.4517, 0.1853, 0.5242], ["O", 0.2368, 0.8302, 0.804], ["O", 0.1354, 0.1192, 0.0779], ["Dy", 0.7199, 0.8694, 0.0948], ["O", 0.3018, 0.326, 0.9059], ["O", 0.5212, 0.2271, 0.9924], ["Be", 0.0642, 0.2253, 0.3886], ["O", 0.7536, 0.3644, 0.0476], ["O", 0.9949, 0.298, 0.5015], ["Dy", 0.1369, 0.7804, 0.4057], ["O", 0.0167, 0.8726, 0.9826], ["O", 0.351, 0.0764, 0.8852], ["O", 0.4848, 0.307, 0.7176], ["Dy", 0.6173, 0.8087, 0.417], ["O", 0.8834, 0.0246, 0.1107], ["Dy", 0.2662, 0.3196, 0.289], ["Dy", 0.3314, 0.1912, 0.0514], ["O", 0.0144, 0.3901, 0.7608]]}, "run_times": ["r²SCAN and HSE06 on the channel's crystal in our DFT code (8 atoms): 8 s on 16 vCPUs (Intel Xeon).", "melt, quench and vibrations of the glass with PET-MAD, 6 runs (108 atoms): 1,762 to 3,429 s each on 4 vCPUs (AMD EPYC).", "r²SCAN relaxation of the glass in our DFT code, 6 runs (108 atoms): 103 to 550 s each on 16 vCPUs (AMD EPYC, Intel Xeon).", "levels of the glass in our DFT code, once with HSE06 and twice with dielectric-dependent PBE0, 6 runs (108 atoms): 233 to 528 s each on 16 vCPUs (AMD EPYC, Intel Xeon).", "melt and quench of the insulator on the channel with PET-MAD, 10 runs (276 atoms): 1,282 to 4,456 s each on 16 vCPUs (AMD EPYC).", "r²SCAN relaxation of the stack in our DFT code, 10 runs (372 atoms): 182 to 696 s each on 16 vCPUs (AMD EPYC, Intel Xeon)."]}